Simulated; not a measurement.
{"formula": "Li7AmO6", "space_group": "R3", "property": "orbital make-up of the electronic states", "method": {"name": "r²SCAN, with Löwdin's projections of the states", "program": "our DFT code", "known_error": "In our tests on 61 crystals, our DFT code and VASP agreed within 0.05 eV on a centre and 1 point on a share nine times in ten, but another choice of orbitals often changes a share by 10 to 60% of itself, and typically moves a centre by 0.1 eV, or by 0.3 for an early metal's d and 0.7 for a metal's p."}, "notes": ["Our DFT code projects the states on free atoms' orbitals, made orthogonal by Löwdin's method, and our own script averages over energy, so counts and shares are approximate.", "A shell's centre is the mean energy of the middle 80% of its filled states, over all its element's atoms, and its marks are the means around their 10% and 90% points. Its count includes its share of the bonds, so a formally empty shell has one too.", "What a shell has below the lowest energy that is counted, as in the 2s bands of N, O and F, is left out, so its count can be short.", "Energies are from the valence-band top, and states are counted down to −12 eV. A shell may have gaps between its marks, so its centre is a mean and needn't be a level. Weight in a distant band can pull a mark far out, and the centre too.", "In reality the 5f states of Am are much changed by spin–orbit coupling and by correlation, which are left out, so their figures are only a rough guide.", "The shares of the highest filled and the lowest empty state are means over any states that are degenerate with them. Those within 0.3 eV can differ, since a flatter band nearby can outweigh that state.", "The rest of the states lies in shells that aren't named, such as most elements' outer s, or in no orbital, as between the atoms. Most metals' empty p shells aren't projected on, so their neighbours' counts and shares take in part of that weight.", "The d shell of Am is wide enough to take in part of the neighbours' states, so its weight in the filled states can be too high.", "The remaining notes are on the crystal's structure and ground state.", "Nearly all the compounds of Am from which the hull is built are copies of like elements' compounds, so a missing competing phase is likelier than usual.", "A partly filled 5f shell has several states in r²SCAN, and a calculation can end in one that is up to 0.1 eV per atom above the lowest, with another gap and another ranking of the magnetic orders. In our tests against measurement, r²SCAN bound trivalent americium too weakly, by about 0.8 eV for each Am atom, and tetravalent by 0.4. So it can make americium divalent where it really isn't.", "r²SCAN puts the filled 5f levels of americium too high and the empty ones too low, so the real gap may be much wider than r²SCAN's, as it was by 1.5 to 2 eV in our tests of three dioxides.", "r²SCAN can choose the wrong magnetic order, or give one to a crystal that really has none."], "caution": "The crystal's structure or ground state is in some doubt; see the notes after the results.", "values": {"filled_shells": {"Am 6d": {"electrons_per_atom": 1.6, "centre_eV": -3.3, "lower_mark_eV": -3.9, "upper_mark_eV": -2.4}, "Am 5f": {"electrons_per_atom": 5.8, "centre_eV": -1.19, "lower_mark_eV": -2.8, "upper_mark_eV": -0.1}, "O 2p": {"electrons_per_atom": 5.1, "centre_eV": -2.26, "lower_mark_eV": -3.5, "upper_mark_eV": -1.1}}, "shares_within_0.3_eV_of_the_valence_band_top_percent": {"Am 5f": 68, "O 2p": 29, "the rest": 3}, "shares_within_0.3_eV_of_the_conduction_band_bottom_percent": {"Am 5f": 61, "O 2p": 31, "the rest": 7}, "shares_of_the_highest_filled_state_percent": {"Am 5f": 55, "O 2p": 43, "the rest": 2}, "shares_of_the_lowest_empty_state_percent": {"Am 5f": 67, "O 2p": 24, "the rest": 10}, "other_spins_edge_below_the_valence_band_top_eV": 0.9, "other_spins_edge_above_the_conduction_band_bottom_eV": 1.89, "top_and_bottom_have_opposite_spins": false}, "structure": {"cell": {"a": 5.613, "c": 15.301}, "sites": [["Li", "3a", 0, 0, 0], ["Li", "9b", 0.0048, 0.3865, 0.4699], ["Li", "9b", 0.012, 0.7258, 0.5665], ["Am", "3a", 0, 0, 0.3528], ["O", "9b", 0.0424, 0.6766, 0.1052], ["O", "9b", 0.0452, 0.3422, 0.934]], "relaxed_in": "r²SCAN", "starting_structure": "a guess, made by putting other elements into another crystal's structure, with its cell estimated from like compounds, by learned potentials and a fit to DFT's volumes"}, "ground_state": {"method": "r²SCAN", "program": "our DFT code", "energy_above_hull_meV_per_atom": 24, "magnetic_order": "ferromagnetic"}, "notes_on_the_results": {"notes": ["The remaining notes are on the crystal's structure and ground state.", "The ground state's moments on americium are the spins alone, without the orbital moments that spin–orbit coupling brings. The real moments on americium, and their order, may be quite different, or they may vanish."]}, "run_times": {"this_property": ["Our DFT code, r²SCAN single point with density of states (14 atoms, 6×6×6 k-mesh, 12×12×12 k-mesh for the density of states, spin-polarised): 40 s on 16 vCPUs (AMD EPYC)."]}}